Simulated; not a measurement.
{"formula": "Mg2B2O5", "space_group": "P-1", "property": "quasiparticle band gap", "method": {"name": "G₀W₀ from r²SCAN, without phonons or spin–orbit coupling", "program": "dft", "known_error": "In our tests on 11 crystals to which it gave over 7 eV, G₀W₀ from r²SCAN missed the measured band gap by 0.45 eV on average and by up to 0.9, and was too wide in all five oxides and too narrow in three of four fluorides."}, "notes": ["Excitons absorb light below this gap: by some tens of meV in a covalent semiconductor, by up to several tenths of an eV in an oxide, and by 1 to 4 eV where molecular ions or separate groups, such as NO₂⁻ or VO₄³⁻, hold them.", "The DFT code gives the quasiparticle levels, and our own scripts extrapolate them in plane waves and k-points and interpolate them onto a denser mesh of k-points.", "Coordinates of k are in the reciprocal axes of the conventional cell."], "caution": "Some of these results are doubtful; see the notes after them.", "values": {"band_gap_eV": 8.84, "gap_type": "indirect, but nearly direct", "valence_top_at": "zone-boundary point k = (0.5, 0, 0)", "conduction_bottom_at": "Γ", "least_direct_gap_eV": 8.92, "least_direct_gap_at": "Γ", "numerical_error_eV": 0.1, "quasiparticle_weight_at_valence_top": 0.81, "quasiparticle_weight_at_conduction_bottom": 0.87, "gap_between_the_same_states_in_r²SCAN_eV": 6.04, "gap_between_the_same_states_with_bare_exchange_eV": 16.1}, "structure": {"cell": {"a": 3.111, "b": 6.162, "c": 9.202, "alpha": 104.43, "beta": 90.26, "gamma": 92.08}, "sites": [["Mg", "2i", 0.2313, 0.2098, 0.3543], ["Mg", "2i", 0.2657, 0.6271, 0.8973], ["B", "2i", 0.1644, 0.1205, 0.8308], ["B", "2i", 0.1995, 0.6817, 0.3569], ["O", "2i", 0.0632, 0.8618, 0.3001], ["O", "2i", 0.2357, 0.3042, 0.9466], ["O", "2i", 0.2416, 0.4775, 0.2583], ["O", "2i", 0.2708, 0.7249, 0.5053], ["O", "2i", 0.2771, 0.9069, 0.8197]], "relaxed_in": "r²SCAN", "starting_structure": "a measured one from the Crystallography Open Database"}, "ground_state": {"method": "r²SCAN", "program": "dft", "energy_above_hull_meV_per_atom": 0, "band_gap_eV": 6.04, "magnetic_order": "none"}, "notes_on_the_results": {"notes": ["In r²SCAN the valence-band top is at a point near k = (0.31, −0.15, 0.18), where G₀W₀'s band is too near its own top to tell which is higher.", "On 30 k-points, with the screening and the empty bands cut off at 100 eV, G₀W₀'s gap is an unconverged 8.20 eV. Extrapolating the mesh, from 20 and 30 points, changes that by −0.02 eV. Extrapolating the basis, by runs with harder PAW files and cutoffs of up to 260 eV on a coarser mesh, and by a remainder that is fitted to higher cutoffs in small cells, changes it by +0.66 eV. An edge lies between the mesh's points, where the correction is interpolated. The numerical error is about ±0.10 eV, mostly from the basis.", "Leaving out phonons usually makes so wide a gap wider than the real one, but G₀W₀ itself can fall short here, and the two errors then partly cancel: against measured gaps with the phonons' narrowing removed, G₀W₀ from r²SCAN was 0.3 eV too narrow in MgO and 0.9 in LiF."]}, "run_times": {"this_property": ["G₀W₀@r²SCAN quasiparticle energies with their ground state, 4 runs (18 atoms): from 7 s (4 k-points, 444 bands, 100 eV screening cutoff) to 27 s (20 k-points, 444 bands, 100 eV screening cutoff) on 4 vCPUs (AMD EPYC), summing to 73 s.", "G₀W₀@r²SCAN quasiparticle energies with their ground state, 2 runs (18 atoms): 17 s (30 k-points, 444 bands, 100 eV screening cutoff) and 18 s (4 k-points, 1,681 bands, 260 eV screening cutoff) on 16 vCPUs (AMD EPYC).", "r²SCAN single point with band energies (18 atoms, 60 k-points, bands at 24 k-points): 11 s on 4 vCPUs (AMD EPYC).", "Together these used 15 vCPU-minutes."]}}